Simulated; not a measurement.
{"subject": "Diffusion of one Ni adatom on Si(111), with one H on each top Si atom", "series": ["Adatoms on Si(111), with one H on each top Si atom, in which the adatom changes"], "substrate": "The cell has H₁₈Si₅₄ and one adatom, in 11.53 × 11.53 Å at 120°, and is 25.5 Å high. The slab was cut from the bulk crystal, with 3 bilayers and an H-capped back. The lowest bilayer and its H are held. Its lattice constants are r²SCAN+rVV10's. The clean slab was relaxed in each semilocal method, also from one random shake, which found nothing lower by over 0.02 eV.", "method": {"r²SCAN+rVV10": "Plane-wave PAW in the DFT code, with a cutoff of 510 eV (the middle of a smooth one), 2 × 2 k-points centred on Γ, Gaussian smearing of 0.01 eV extrapolated to zero, and a dipole correction. Spin is collinear, with a free moment. Each site and saddle is converged to 0.03 eV/Å on DFT's own forces, and each saddle's DFT curvature along its path is negative or nearly zero, unless a doubt says otherwise. Forces had an SCF tolerance of 1e-6 eV an atom, which is looser than the default. Each energy had the default, and the program's search for lower electronic states.", "rev-vdW-DF2": "Converged in the same way in the same cell, with a cutoff of 510 eV. r²SCAN+rVV10's points didn't give its barriers, so it had a search of its own, from those paths.", "PBEsol": "Converged in the same way in the same cell, with a cutoff of 510 eV. r²SCAN+rVV10's points didn't give its barriers, so it had a search of its own, from those paths.", "HSE06+D3(BJ)": "Single points on r²SCAN+rVV10's structures, at 510 eV, with the search for lower electronic states. D3 has its published weights, under which its coefficients can jump along a path, so the barriers are HSE06's without it. Only each route's highest saddle was repeated.", "search": "The learned potential PET-OMat-S v1.0.0, corrected to this case's 23 r²SCAN+rVV10 points, proposed the structures. From 8 unlike places it found 3 sites and traced 3 paths between sites. Exchange with the surface's atoms isn't covered. Every energy here is DFT's, but which sites a saddle joins, and the stability of each point in other directions, rest on that corrected potential. Routes that stop at a minimum beneath the surface weren't sought.", "left_out": "The energies have no zero-point or thermal part, and no spin–orbit coupling. The cell is neutral, and the surface has no defects but those named."}, "known_errors": ["Against 87 measured barriers on flat faces, mostly of metals, r²SCAN+rVV10's median error is 26% (0.08 eV), more often too high than too low, which misses our mark of 20%. Between cases that share an adatom or a substrate and differ by over 0.1 eV, it has the right order in 169 of 186 pairs, with a mean error of 47% of the mean difference. The measurements have errors too, and those of different laboratories sometimes differ severalfold. Only 9 of them aren't on metals (Ge(001), Si(001), TiO2(110), graphene), and there the median error is 31% (0.09 eV), or 26% in PBEsol.", "Against 26 measured adsorption energies of metal atoms, nearly all on metals, r²SCAN+rVV10's median error is 26% (0.53 eV; always guessing the measured median gives 15%), and it binds too strongly in 21. That misses our mark of 10%.", "A harder search from other starts, begun on another potential, was made for 19 random cases of this sort (4 slower ones, on the less symmetric faces above all, had not ended, and may do worse). It changed 1 of 18 barriers by over 0.03 eV (+0.12 eV), and 3 more had a value in only one of the searches. Rearranged structures are only met by chance, and it met one over 0.1 eV below the usual search's lowest in 4 of those cases. In one its lowest site was 0.1 eV (3%) lower.", "Thicker or wider slabs of this sort weren't tried with an adatom."], "meanings": "An adsorption energy is from the clean slab and the free atom, and is negative where the atom binds. A barrier for hopping is the highest saddle on the lowest route that was found from the adatom's lowest site to a copy of it, less that site's energy. A structure counts as rearranged, and not as a site, if an atom of the slab has left its place, or if the adatom lies over 2 Å below where it would touch the slab from above (by covalent radii). Hydrogen isn't counted in that height, and at a site the hydrogens may have turned, and one may have left its atom, by up to 4.2 Å.", "doubts": ["Some of these results are doubtful; see the notes after them."], "energies_eV": {"barrier for hopping, in the easiest direction": {"rev-vdW-DF2": 0.108, "PBEsol": 0.081}, "adsorption energy": {"r²SCAN+rVV10": -3.969, "rev-vdW-DF2": -4.002, "PBEsol": -4.909, "HSE06+D3(BJ)": -3.102}, "adsorption energy in a structure with a surface bond to H opened": {"r²SCAN+rVV10": -1.459}}, "not_found": ["r²SCAN+rVV10 has no barrier for hopping in the easiest direction, as it didn't converge on a saddle at the top of the path."], "agreement_between_methods": ["The barrier for hopping spans 0.027 eV among these 2 methods, or 29% of their mean size.", "The adsorption energy spans 1.807 eV among these 4 methods, or 45% of their mean size.", "They agree on the sign of each energy that more than one of them gives."], "rates_per_second": {"about": "At 25, 100, 250 and 400 °C, for crossing one copy of that saddle from the site that its barrier counts from, by transition-state theory with no tunnelling or recrossing. The prefactors haven't been checked against measurements, and an error of 0.1 eV in a barrier changes a rate 49-fold at 25 °C and 5.6-fold at 400 °C.", "hopping, in the easiest direction": {"prefactor": "6.2e12, 7.8e12, 1.1e13, 1.4e13 (assumed to be kT/h, so these rates may be tenfold off or more)", "note": "The barrier is under 3 kT from 100 °C in PBEsol, and from 250 °C in rev-vdW-DF2. The motion is then no longer by separate hops, and the rate is only a scale.", "rev-vdW-DF2": "9.3e10, 2.7e11, 9.9e11, 2.2e12", "PBEsol": "2.7e11, 6.3e11, 1.8e12, 3.5e12", "fastest_over_slowest": "2.9, 2.3, 1.8, 1.6"}}, "sites_and_saddles_in_r²SCAN+rVV10": {"lowest site": {"nearest_neighbours_A": "3 Si at 2.28, 3 Si at 2.36", "height_over_the_clean_slab's_outermost_atom_A": -2.14, "most_displaced_atom_of_the_slab": "H, by 0.12 Å", "adatom's_Hirshfeld_moment_muB": 0.0, "highest_filled_and_lowest_empty_level_at_the_sampled_k_points_from_the_vacuum_eV": {"r²SCAN+rVV10": [-4.67, -3.7], "HSE06+D3(BJ)": [-4.89, -3.45]}, "atoms_around_the_adatom_A": "Ni 0.00 0.00 0.00; Si -1.97 -1.14 -0.09; Si 1.97 -1.14 -0.09; Si 0.00 2.28 -0.09; Si 0.00 -2.25 0.70; Si 1.95 1.13 0.70; Si -1.95 1.13 0.70; H 2.02 1.17 2.19; H 0.00 -2.33 2.19; H -2.02 1.17 2.19; Si 0.00 0.00 -3.23; Si 1.93 -1.12 -2.45; Si 0.00 2.23 -2.45; Si -1.93 -1.12 -2.45"}, "structure with a surface bond to H opened": {"found": "Apart from the search, by a relaxation that began with the atom inside such a bond. Here one Si–H bond has gone from 1.50 to 3.47 Å, with that H 1.51 Å from the adatom.", "nearest_neighbours_A": "1 H at 1.51, 1 Si at 2.29", "height_over_the_clean_slab's_outermost_atom_A": 0.8, "most_displaced_atom_of_the_slab": "H, by 2.09 Å, with its neighbours 1 Ni at 1.51 Å", "adatom's_Hirshfeld_moment_muB": 1.6, "atoms_around_the_adatom_A": "Ni 0.00 0.00 0.00; H 1.08 0.19 1.04; Si 0.12 0.00 -2.29; Si -1.80 1.11 -3.07; Si 0.12 -2.21 -3.06; H -3.71 0.00 -0.81; Si 2.03 1.11 -3.06; H -1.80 -3.31 -0.80; H -1.80 3.32 -0.80; H 2.03 -3.32 -0.80; H 2.03 3.32 -0.80; H 3.96 0.00 -0.80"}}, "in_the_other_searches": {"rev-vdW-DF2": {"lowest site": {"nearest_neighbours_A": "3 Si at 2.29, 3 Si at 2.36", "size_of_the_adatom's_moment_muB": 0.0}, "saddle of the easiest hop": {"nearest_neighbours_A": "1 Si at 2.29, 1 Si at 2.34, 1 Si at 2.47, 2 Si at 2.49, 1 Si at 2.61, 1 Si at 2.69", "size_of_the_adatom's_moment_muB": 0.0}}, "PBEsol": {"lowest site": {"nearest_neighbours_A": "3 Si at 2.29, 3 Si at 2.38", "size_of_the_adatom's_moment_muB": 0.0}, "saddle of the easiest hop": {"nearest_neighbours_A": "1 Si at 2.29, 1 Si at 2.35, 1 Si at 2.46, 1 Si at 2.47, 1 Si at 2.48, 1 Si at 2.60, 1 Si at 2.66", "size_of_the_adatom's_moment_muB": 0.0}}}, "clean_surface": {"band_edges_on_a_Γ_centred_3x3_mesh_from_the_vacuum_eV": {"r²SCAN+rVV10": [-4.92, -3.63], "HSE06+D3(BJ)": [-5.15, -3.44]}, "the_same_at_the_k_points_of_the_adatom's_runs,_which_can_miss_the_edges": {"r²SCAN+rVV10": [-4.92, -3.63], "HSE06+D3(BJ)": [-5.15, -3.44]}}, "free_atom": {"moment_muB": {"r²SCAN+rVV10": 2.0, "rev-vdW-DF2": 2.0, "PBEsol": 2.0, "HSE06+D3(BJ)": 2.0}}, "notes_on_the_results": {"doubts": ["The search's lowest site opens no bond of the surface's caps. A separate start, with the atom inside one of the surface's bonds to H, ended with one Si–H bond open, 2.51 eV higher in r²SCAN+rVV10. That is only a local minimum, and other such structures, which can be far lower, weren't sought.", "The search met a structure in which the atom has gone beneath the surface, or displaced or reacted with its atoms, and which is 0.05 eV lower in rev-vdW-DF2. So any barriers are those of a metastable adatom, and the barrier to that structure, which wasn't calculated, may be lower.", "At the lowest site the atom lies within the top layers, with six or more of their atoms around it, so it is no ordinary adatom.", "For the free atom, the program warned in rev-vdW-DF2 that it couldn't confirm the electronic state as the lowest."]}, "run_times": ["r²SCAN+rVV10 relaxation of a clean slab (72 atoms): 49 s on 16 vCPUs (AMD EPYC).", "search for sites and paths on the learned potential PET-OMat-S v1.0.0 (73 atoms): 118 s on 8 vCPUs (AMD EPYC).", "r²SCAN+rVV10 single points that steer the search in the DFT code, 5 runs (73 atoms): 64 to 185 s each on 16 vCPUs (AMD EPYC, AMD EPYC 9755, Intel Xeon, Intel Xeon 6975P-C).", "search for sites and paths on the learned potential PET-OMat-S v1.0.0, corrected to the DFT points so far, 13 runs (73 atoms): 155 to 621 s each on 8 vCPUs (AMD EPYC, Intel Xeon).", "r²SCAN+rVV10 points that settle a minimum, and its search for lower states, in the DFT code, 2 runs (73 atoms): 292 to 502 s each on 16 vCPUs (AMD EPYC 9755, Intel Xeon).", "r²SCAN+rVV10 points that settle a saddle, and its search for lower states, in the DFT code, 3 runs (73 atoms): 139 to 219 s each on 16 vCPUs (AMD EPYC, Intel Xeon).", "r²SCAN+rVV10 single point of a clean slab, with the search for lower states, in the DFT code (72 atoms): 60 s on 16 vCPUs (AMD EPYC).", "r²SCAN+rVV10 states of a free atom in the DFT code (1 atoms): 150 s on 8 vCPUs (AMD EPYC).", "r²SCAN+rVV10 single point of a clean slab, for its band edges, in the DFT code (72 atoms): 6 s on one H200.", "r²SCAN+rVV10 points that settle a minimum, and its search for lower states, in the DFT code (73 atoms): 73 s on one H100.", "rev-vdW-DF2 relaxation of a clean slab, 2 runs (72 atoms): 23 to 64 s each on 16 vCPUs (AMD EPYC).", "rev-vdW-DF2 points that settle a minimum, and its search for lower states, in the DFT code (73 atoms): 68 s on one H100.", "PBEsol relaxation of a clean slab, 2 runs (72 atoms): 12 to 44 s each on 16 vCPUs (AMD EPYC).", "PBEsol points that settle a minimum, and its search for lower states, in the DFT code (73 atoms): 58 s on one H100.", "rev-vdW-DF2 single point of a clean slab, with the search for lower states, in the DFT code (72 atoms): 39 s on 16 vCPUs (AMD EPYC).", "rev-vdW-DF2 states of a free atom in the DFT code (1 atoms): 324 s on 8 vCPUs (AMD EPYC).", "rev-vdW-DF2 points that settle a minimum, and its search for lower states, in the DFT code, 2 runs (73 atoms): 111 to 153 s each on 16 vCPUs (AMD EPYC, Intel Xeon 6975P-C).", "rev-vdW-DF2 single points that steer the search in the DFT code, 4 runs (73 atoms): 50 to 115 s each on 16 vCPUs (AMD EPYC, Intel Xeon, Intel Xeon 6975P-C).", "rev-vdW-DF2 points that settle a saddle, and its search for lower states, in the DFT code, 2 runs (73 atoms): 192 to 237 s each on 16 vCPUs (AMD EPYC, Intel Xeon 6975P-C).", "PBEsol single point of a clean slab, with the search for lower states, in the DFT code (72 atoms): 54 s on 16 vCPUs (AMD EPYC).", "PBEsol states of a free atom in the DFT code (1 atoms): 27 s on 8 vCPUs (AMD EPYC).", "PBEsol points that settle a minimum, and its search for lower states, in the DFT code, 3 runs (73 atoms): 146 to 282 s each on 16 vCPUs (AMD EPYC 9755, Intel Xeon, Intel Xeon 6975P-C).", "PBEsol single points that steer the search in the DFT code, 7 runs (73 atoms): 36 to 129 s each on 16 vCPUs (AMD EPYC, AMD EPYC 9755, Intel Xeon, Intel Xeon 6975P-C).", "PBEsol points that settle a saddle, and its search for lower states, in the DFT code, 4 runs (73 atoms): 100 to 221 s each on 16 vCPUs (AMD EPYC, Intel Xeon).", "HSE06+D3(BJ) single point of a clean slab, with the search for lower states, in the DFT code (72 atoms): 23 s on one H100.", "HSE06+D3(BJ) states of a free atom in the DFT code (1 atoms): 253 s on 8 vCPUs (AMD EPYC).", "HSE06+D3(BJ) single point of a clean slab, for its band edges, in the DFT code (72 atoms): 10 s on one H100.", "HSE06+D3(BJ) single points, with the search for lower states, in the DFT code (73 atoms): 537 s on 32 vCPUs (AMD EPYC 9755)."]}